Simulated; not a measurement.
{"formula": "V0.25Mn0.75O2", "space_group": "Pnma", "property": "random alloy", "of": {"alloy": "V1-xMnxO2", "x": 0.75}, "method": {"name": "r²SCAN+U (U = 1.7 eV on Mn and 1 eV on V) on a special quasirandom cell of 60 atoms, at 0 K and without the entropy of mixing; the gap is HSE06's without spin–orbit coupling, from that cell's highest filled level to its lowest empty one", "program": "The DFT code, and icet 4.0 for the arrangement", "known_error": "In our tests on 44 magnetic insulators of 3d metals, HSE06 missed the measured gap, mostly an edge of absorption, by 0.7 eV on average, and was usually too wide."}, "notes": ["The gap is that of one small arrangement, whose outermost levels may lie on a few atoms, so it can differ in a larger cell.", "HSE06 can hold up the moments of an open d shell, and open a false gap in a compound that is really a metal, or make a real gap far too wide.", "r²SCAN+U can choose the wrong magnetic order for an end member, or give one to a crystal that really has none.", "The distances are means over each shared site's 6 nearest atoms.", "The formation energy is relative to Mn's fitted energy, V's fitted energy and O₂'s fitted energy."], "caution": "Some of these results are doubtful; see the notes after them.", "values": {"band_gap_eV": 2.03, "mixing_energy_meV_per_atom": -5.3, "interaction_parameter_eV_per_shared_site": -0.086, "formation_energy_eV_per_atom": -1.975, "net_spin_moment_μB_per_atom": 0.83, "mean_sizes_of_spin_moments_in_atomic_spheres_μB": {"Mn": 2.69, "V": 0.8, "O": 0.05}, "density_g_per_cm3": 4.65, "volume_Å3_per_atom": 10.24, "volume_above_vegards_law_percent": 1.0, "mean_nearest_neighbour_distances_Å": {"V–O": 1.92, "Mn–O": 1.9}}, "structure": {"cell": {"a": 9.237, "b": 2.891, "c": 4.602}, "sites": [[{"V": 0.25, "Mn": 0.75}, "4c", 0.1357, 0.25, 0.0309], ["O", "4c", 0.2758, 0.25, 0.3308], ["O", "4c", 0.4675, 0.25, 0.7108]], "relaxed_in": "r²SCAN+U", "starting_structure": "one between the relaxed VO2 and MnO2, both begun in the structure of VO2, which is a measured one from the Crystallography Open Database"}, "ground_state": {"method": "r²SCAN+U", "program": "dft", "energy_above_hull_meV_per_atom": 47}, "notes_on_the_results": {"notes": ["Among measured and predicted phases the hull is of MnO2 (P4_2/mnm) and MnV2O6 (C2/m), and lies 52 meV per atom below the end members in this structure, from which the mixing energy is taken.", "The cell's spins were started in the ferromagnetic order that was found for VO2, with its ions' orbitals filled as in the end members. Another cell, which was started in MnO2's order, gave a mixing energy of −3.1 meV per atom, at x = 0.75. No other start was tried, so a lower state may exist, and a real alloy's spins may be disordered. The mixing energy is taken from each end member's own lowest state, which for MnO2 is antiferromagnetic.", "A U can give moments to a compound with one d electron that really has none, as it does the metal SrVO₃, and VO₂, whose ions really pair. An end member here has similarly small moments, so the alloy's values may share that doubt.", "The structure is the supercell's average, in VO2's symmetry, and the atoms lie up to 0.12 Å from its sites. A learned potential took the relaxation's first steps, and DFT finished it.", "Another structure of this formula, one from the Materials Project in space group P6_3mc, lies 29 meV per atom above the crystal."]}, "run_times": {"this_property": ["r²SCAN+U single point, 44 runs: from 5 s (12 atoms, 72 k-points, light settings) to 39 s (12 atoms, 216 k-points, spin-polarised, light settings) on 4 vCPUs (AMD EPYC), summing to 11 min.", "r²SCAN+U single point, 30 runs (spin-polarised): from 7 s (24 atoms, 80 k-points, light settings) to 41 s (12 atoms, 704 k-points) on 16 vCPUs, summing to 7.3 min.", "r²SCAN+U single point, 2 runs (60 atoms, 175 k-points, spin-polarised): 16 min each on 32 vCPUs (AMD EPYC).", "r²SCAN+U search for the lowest filling of the orbitals, 4 runs (12 atoms, 30 k-points, spin-polarised, light settings): 10 s to 2.8 min each on 4 vCPUs (AMD EPYC), summing to 3.8 min.", "r²SCAN+U relaxation, 7 runs (spin-polarised): from 12 s (12 atoms, 72 k-points, 8 steps) to 15 min (60 atoms, 72 k-points, 7 steps) on 16 vCPUs (AMD EPYC), summing to 29 min.", "r²SCAN+U relaxation, 2 runs (12 atoms, 72 k-points, spin-polarised): 18 s (7 steps) and 31 s (8 steps) on 4 vCPUs (AMD EPYC).", "r²SCAN+U single point with band energies, 8 runs (12 atoms, spin-polarised): from 11 s (324 k-points, bands at 6 k-points) to 32 s (704 k-points, bands at 484 k-points) on 16 vCPUs, summing to 2.6 min.", "r²SCAN+U single point with band energies, 4 runs (60 atoms, 175 k-points, spin-polarised): from 10 min (bands at 30 k-points) to 13 min (bands at 78 k-points) on 32 vCPUs (AMD EPYC), summing to 45 min.", "The learned potential PET-OMat, first guess at the structure, which DFT may not use (12 atoms): 10 s on 4 vCPUs (AMD EPYC).", "The learned potential PET-OMat, relaxations of the shaken end members, with the choice of their supercell (60 atoms): 36 s on 4 vCPUs (AMD EPYC).", "icet and the learned potential PET-OMat, search for a special quasirandom structure, and its relaxation to start DFT from (60 atoms): 41 s on 4 vCPUs (AMD EPYC).", "r²SCAN+U relaxation, unconverged (60 atoms, 72 k-points, spin-polarised, 6 steps): 38 min on 16 vCPUs (AMD EPYC).", "HSE06 single point with band energies (60 atoms, 12 k-points, bands at 6 k-points, spin-polarised): 6.8 min on 32 vCPUs (AMD EPYC).", "Together these used 67 vCPU-hours.", "Its runs, timed or not, include those on its pure end members."]}}